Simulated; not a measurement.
{"material": "amorphous La₀.₈Sr₀.₂O₁.₄ on GaN", "family": "amorphous insulators on GaN and silicon carbide", "design": {"channel": "GaN", "host": "La", "guest": "Sr", "share": 0.2, "nitrogen": 0}, "what": "one cell of amorphous La₀.₈Sr₀.₂O₁.₄", "formula": "La32Sr8O56", "method": "Quenched from the melt with the learned potential PET-MAD, which also gave the vibrations, and relaxed with its cell in r²SCAN (our DFT code). The gap with vibrations is from one snapshot, so its difference from the gap at rest is noisy. A gap is at Γ. It passes over one filled level for every 20 anions, and up to as many empty ones that are spread over fewer than ten atoms. The optical permittivity is from r²SCAN in VASP.", "check_against_measurements": {"summary": "Barriers for holes were compared with 18 photoemission values from three groups, mostly of simple oxides on GaN. A change of insulator within one group's values was 0.63 eV off, against 1.03 eV for predicting no change, but among the metal oxides alone it was hardly better than predicting no change. Barriers for electrons failed the same check (1.6 eV off, no better than no change), and oxynitrides, the interface's own dipole and the other properties are unchecked.", "properties": {"barrier for holes": {"bar": "missed, with an error in a change of 0.63 eV, where 0.5 was allowed and predicting no change gives 1.03", "least_change_taken_as_resolved": "0.65 eV"}}, "failed": {"barrier for electrons": "an error in a change of 1.63 eV, against a bar of 0.50 and 1.60 for predicting no change"}}, "known_limit": "Against 12 measured cases on GaN and SiC, ten of this method's conduction edges were within about 0.8 eV, as often high as low. MgO's was about 3 eV too low, and that of an oxide of Al and Ti 1.5 eV too high. So a change in the barrier for electrons between insulators was no better than predicting none.", "caveats": ["By our own rule, a cell is partly crystallised if its cations' strongest Bragg peak is over half a perfect crystal's. Glassy ones have 0.15 to 0.4 of it, and some lie between.", "The hybrid's gaps of these glasses can miss those of real films by about 2 eV either way. Silica's is 9.9 eV against a measured 8.9 (Afanas'ev and Stesmans, 2000), and MgO's barriers on GaN are 2.3 eV for holes and 0.1 for electrons, against a measured 1.2 and 2.8 (Supardan and colleagues, 2019)."], "quench_ps": 14.1, "partly_crystallised": true, "density_g_cm3": 5.719, "optical_permittivity_zz": 3.995, "gap_ev": {"r2scan": 3.525, "hse06": 4.503, "dielectric_dependent_pbe0": 5.242, "dielectric_dependent_pbe0_with_vibrations": 4.995}, "cations": {"La": {"anions_around": 6.188, "median_bond_angstrom": 2.439}, "Sr": {"anions_around": 5.75, "median_bond_angstrom": 2.544}}, "largest_force_left_ev_angstrom": 0.036, "structure_from_learned_potential": {"lattice_angstrom": [[12.118, 0.0, 0.0], [0.0, 12.118, 0.0], [0.0, 0.0, 12.118]], "sites_fractional": [["O", 0.3207, 0.9717, 0.0622], ["La", 0.0057, 0.5278, 0.6736], ["O", 0.711, 0.6283, 0.226], ["Sr", 0.0855, 0.7715, 0.4824], ["La", 0.7726, 0.2932, 0.3439], ["O", 0.8726, 0.4359, 0.981], ["O", 0.5516, 0.5807, 0.771], ["La", 0.4574, 0.5229, 0.9576], ["O", 0.2666, 0.4977, 0.0274], ["O", 0.5097, 0.8403, 0.9762], ["O", 0.9244, 0.1929, 0.0562], ["O", 0.3844, 0.382, 0.8364], ["O", 0.4153, 0.2475, 0.4036], ["Sr", 0.879, 0.0461, 0.4552], ["La", 0.9857, 0.4981, 0.3793], ["La", 0.4971, 0.2678, 0.2276], ["O", 0.126, 0.1266, 0.7682], ["Sr", 0.1462, 0.9941, 0.9596], ["La", 0.1702, 0.7286, 0.8112], ["Sr", 0.8703, 0.0146, 0.1375], ["O", 0.4744, 0.6424, 0.1138], ["O", 0.5635, 0.069, 0.8386], ["La", 0.7907, 0.7741, 0.3423], ["La", 0.86, 0.5707, 0.1226], ["La", 0.7481, 0.0222, 0.8341], ["O", 0.1724, 0.9512, 0.5407], ["O", 0.0583, 0.5779, 0.1184], ["O", 0.1374, 0.7907, 0.9874], ["O", 0.9676, 0.3505, 0.7352], ["O", 0.0952, 0.5721, 0.5116], ["O", 0.7001, 0.1549, 0.4717], ["O", 0.7354, 0.6582, 0.9723], ["La", 0.0397, 0.9751, 0.6873], ["La", 0.5157, 0.1845, 0.5479], ["O", 0.1848, 0.5335, 0.7642], ["La", 0.3408, 0.7787, 0.0491], ["O", 0.3641, 0.6786, 0.875], ["O", 0.5835, 0.8231, 0.29], ["La", 0.7513, 0.521, 0.8481], ["La", 0.3281, 0.972, 0.644], ["O", 0.4825, 0.2284, 0.022], ["O", 0.0201, 0.7703, 0.6828], ["O", 0.9753, 0.6161, 0.8542], ["O", 0.9013, 0.8534, 0.4929], ["La", 0.7572, 0.2906, 0.0401], ["Sr", 0.8943, 0.7876, 0.9162], ["O", 0.6238, 0.4107, 0.9473], ["O", 0.7811, 0.9605, 0.3063], ["La", 0.3121, 0.404, 0.4211], ["La", 0.8102, 0.2712, 0.6434], ["La", 0.0419, 0.2609, 0.1986], ["O", 0.4819, 0.9887, 0.4988], ["O", 0.6125, 0.4051, 0.3407], ["La", 0.976, 0.2042, 0.8664], ["O", 0.7039, 0.9735, 0.0247], ["La", 0.5102, 0.0361, 0.0252], ["La", 0.5387, 0.5699, 0.2849], ["O", 0.9481, 0.9864, 0.8807], ["La", 0.0803, 0.4869, 0.9455], ["O", 0.7631, 0.2246, 0.8501], ["La", 0.2361, 0.5537, 0.1983], ["La", 0.5426, 0.2629, 0.8293], ["O", 0.8866, 0.4013, 0.2234], ["O", 0.6211, 0.3233, 0.652], ["La", 0.2393, 0.2821, 0.7434], ["La", 0.8162, 0.7562, 0.6319], ["Sr", 0.6557, 0.5052, 0.5471], ["La", 0.2665, 0.0271, 0.2371], ["La", 0.0585, 0.785, 0.1701], ["La", 0.6011, 0.0115, 0.3351], ["O", 0.9427, 0.1815, 0.325], ["O", 0.8673, 0.792, 0.121], ["O", 0.3047, 0.3907, 0.6028], ["O", 0.1323, 0.2987, 0.9325], ["La", 0.5313, 0.7711, 0.7983], ["O", 0.7266, 0.8346, 0.7787], ["O", 0.2091, 0.9097, 0.7835], ["La", 0.3694, 0.5488, 0.6834], ["O", 0.461, 0.0714, 0.221], ["O", 0.9657, 0.6803, 0.323], ["O", 0.8777, 0.0927, 0.664], ["O", 0.6821, 0.7059, 0.4984], ["La", 0.6527, 0.7826, 0.0966], ["O", 0.6772, 0.2004, 0.1987], ["O", 0.438, 0.5641, 0.4744], ["O", 0.2281, 0.1947, 0.1863], ["O", 0.3845, 0.163, 0.6909], ["Sr", 0.2981, 0.2995, 0.034], ["O", 0.3948, 0.4373, 0.234], ["O", 0.4046, 0.7823, 0.6558], ["Sr", 0.4936, 0.7764, 0.4766], ["O", 0.8486, 0.4017, 0.4945], ["O", 0.2436, 0.7486, 0.224], ["O", 0.0859, 0.9759, 0.1668], ["O", 0.8087, 0.5688, 0.6693], ["O", 0.1442, 0.4151, 0.3072]]}, "structure_after_r2scan": {"lattice_angstrom": [[11.569, -0.244, 0.015], [-0.244, 12.22, -0.497], [0.015, -0.497, 12.435]], "sites_fractional": [["O", 0.3163, 0.9597, 0.0658], ["La", 0.0059, 0.5179, 0.6512], ["O", 0.7159, 0.6165, 0.2381], ["Sr", 0.107, 0.7746, 0.4818], ["La", 0.7776, 0.2964, 0.3496], ["O", 0.8864, 0.4252, 0.9809], ["O", 0.5235, 0.5889, 0.7451], ["La", 0.4709, 0.5356, 0.9343], ["O", 0.2807, 0.5173, 0.0223], ["O", 0.5091, 0.8216, 0.9907], ["O", 0.9192, 0.1851, 0.0425], ["O", 0.3894, 0.366, 0.8601], ["O", 0.3739, 0.2282, 0.3838], ["Sr", 0.9032, 0.0555, 0.4543], ["La", 0.9971, 0.5029, 0.3709], ["La", 0.4913, 0.2553, 0.2307], ["O", 0.1213, 0.1552, 0.747], ["Sr", 0.1353, 0.0002, 0.9752], ["La", 0.1561, 0.746, 0.8085], ["Sr", 0.8574, 0.0297, 0.1566], ["O", 0.4727, 0.6368, 0.1277], ["O", 0.5382, 0.0024, 0.8286], ["La", 0.7939, 0.777, 0.3564], ["La", 0.8623, 0.565, 0.1234], ["La", 0.752, 0.0127, 0.8359], ["O", 0.184, 0.9532, 0.5523], ["O", 0.0658, 0.5915, 0.1179], ["O", 0.1169, 0.7976, 0.9895], ["O", 0.9375, 0.3714, 0.7515], ["O", 0.1458, 0.5369, 0.4985], ["O", 0.7022, 0.1686, 0.4728], ["O", 0.726, 0.64, 0.9812], ["La", 0.041, 0.9858, 0.686], ["La", 0.4922, 0.221, 0.5368], ["O", 0.1829, 0.5097, 0.75], ["La", 0.3276, 0.772, 0.0494], ["O", 0.3391, 0.6911, 0.866], ["O", 0.5883, 0.8178, 0.308], ["La", 0.7779, 0.5059, 0.8444], ["La", 0.3458, 0.9822, 0.659], ["O", 0.504, 0.2174, 0.0254], ["O", 0.0337, 0.7245, 0.6523], ["O", 0.9661, 0.6202, 0.8508], ["O", 0.9141, 0.867, 0.5101], ["La", 0.7456, 0.2878, 0.042], ["Sr", 0.8769, 0.7885, 0.935], ["O", 0.6245, 0.4113, 0.9367], ["O", 0.7877, 0.9618, 0.3236], ["La", 0.2985, 0.4081, 0.4134], ["La", 0.8045, 0.2656, 0.6339], ["La", 0.044, 0.2613, 0.1818], ["O", 0.4821, 0.9985, 0.5063], ["O", 0.5945, 0.389, 0.3723], ["La", 0.9721, 0.2259, 0.8619], ["O", 0.7119, 0.9694, 0.0173], ["La", 0.5132, 0.0221, 0.0255], ["La", 0.542, 0.557, 0.2958], ["O", 0.9502, 0.9662, 0.8597], ["La", 0.0921, 0.5039, 0.9366], ["O", 0.7461, 0.2104, 0.8584], ["La", 0.2528, 0.5666, 0.1956], ["La", 0.5417, 0.2478, 0.8305], ["O", 0.8829, 0.4017, 0.2223], ["O", 0.6223, 0.325, 0.6646], ["La", 0.2481, 0.3059, 0.7378], ["La", 0.8242, 0.749, 0.6347], ["Sr", 0.6241, 0.5107, 0.5724], ["La", 0.2659, 0.0401, 0.2382], ["La", 0.0548, 0.7941, 0.1791], ["La", 0.5983, 0.0102, 0.353], ["O", 0.9425, 0.1821, 0.309], ["O", 0.8572, 0.7845, 0.1373], ["O", 0.3584, 0.3852, 0.589], ["O", 0.1356, 0.3184, 0.9314], ["La", 0.5215, 0.7905, 0.8028], ["O", 0.7263, 0.8219, 0.7815], ["O", 0.2029, 0.9255, 0.7911], ["La", 0.346, 0.5796, 0.6539], ["O", 0.4712, 0.0584, 0.2211], ["O", 0.9763, 0.6855, 0.3358], ["O", 0.875, 0.0987, 0.6688], ["O", 0.6819, 0.7012, 0.5014], ["La", 0.6415, 0.7627, 0.1148], ["O", 0.6858, 0.2023, 0.2009], ["O", 0.4226, 0.5803, 0.4573], ["O", 0.2334, 0.1888, 0.1554], ["O", 0.3968, 0.1763, 0.6924], ["Sr", 0.3126, 0.3172, 0.0348], ["O", 0.3944, 0.4257, 0.2303], ["O", 0.3914, 0.7835, 0.6517], ["Sr", 0.4906, 0.7808, 0.4782], ["O", 0.8952, 0.3928, 0.4992], ["O", 0.2429, 0.7612, 0.2325], ["O", 0.0745, 0.9847, 0.1743], ["O", 0.8036, 0.5638, 0.6646], ["O", 0.1453, 0.4186, 0.2798]]}, "run_times": ["r²SCAN and HSE06 on the channel's crystal in our DFT code (4 atoms): 11 s on 16 vCPUs (Intel Xeon).", "melt, quench and vibrations of the glass with PET-MAD, 6 runs (96 atoms): 636 to 1,810 s each on 4 vCPUs (AMD EPYC, Intel Xeon).", "r²SCAN relaxation of the glass in our DFT code, 6 runs (96 atoms): 175 to 1,143 s each on 16 vCPUs (Intel Xeon).", "levels of the glass in our DFT code, once with HSE06 and twice with dielectric-dependent PBE0, 6 runs (96 atoms): 514 to 843 s each on 16 vCPUs (Intel Xeon).", "melt and quench of the insulator on the channel with PET-MAD, 10 runs (273 atoms): 1,053 to 2,240 s each on 16 vCPUs (AMD EPYC).", "r²SCAN relaxation of the stack in our DFT code, 10 runs (363 atoms): 537 to 1,832 s each on 16 vCPUs (AMD EPYC, Intel Xeon)."]}